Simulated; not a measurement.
{"material": "amorphous SiO₂/largely crystalline HfO₂ with an oxide layer of 75% Sc and 25% Mo", "family": "dipole layers between amorphous silica and largely crystalline hafnia", "design": {"dopant": "Sc", "codopant": "Mo", "share": 25}, "added_cations_1e14_per_cm2": {"Mo": 1.81, "Sc": 5.44}, "method": "Learned potentials made this structure. NEP89 quenched the two films, and PET-MAD relaxed them, and then, with every mass set to 25 u, melted the middle of the stack at 5000 K, held it at 3200 K for 4.5 ps, cooled it to 1400 K in 9 ps and then to 100 K, and relaxed it. r²SCAN at 500 eV (PAW, Γ point, dipole correction) then relaxed it for up to 12 steps, towards 0.12 eV/Å. Atoms tagged 0 stayed where the potentials put them, and those tagged 2 moved as one body. The undoped stacks' and crystalline oxides' values were calculated beforehand in the DFT code, with the same PAW files. A threshold shift is the vacuum step of a blank, which is the same stack with a layer of HfO₂, less this stack's.", "check_against_measurements": "This method missed its check: for six elements, differences between mean shifts were 0.32 V off, where 0.25 was allowed and predicting no change gives 0.44. That supports a large change's direction, and not its size. The other quantities are unchecked. No measured shift was compared for Mo. Measured with Sc alone, in other stacks: −0.05 V for a whole film of its oxide, with fixed charge taken out (Adachi et al., ECS Transactions 11(4), 157, 2007).", "limits": "There is no silicon channel, gate metal or fixed charge, and the layer was put at the interface by hand. The potentials have no explicit long-range electrostatics. PET-MAD's energies favour large dipoles more than r²SCAN's do, so it probably exaggerates differences between layers. The slab's free faces can set its gap. The melt's height is fixed by an assumed volume for each oxide, which the added thickness mostly repeats.", "note": "This is one small glass. Its step scatters from glass to glass by 0.6 to 1.2 V, depending on the layer, so only the mean of many is a prediction. A state's shares are as the DFT code divides it among the atoms, and another division would give other shares.", "zero_of_the_shifts": "The blank only adds HfO₂ to HfO₂, which should shift nothing, yet its vacuum step lies 0.26 ± 0.05 V from that of the stack with no layer, for an unknown cause. So the zero of these shifts is unsure by about that much, and those from the blank were mostly more negative than the measured ones. This layer's mean shift is negative from the blank and positive from the stack with no layer, so the calculation doesn't show which way it moves a threshold.", "threshold_shift_of_all_cells_V": {"mean": -0.052, "standard_error": 0.078, "cells": 125, "mean_from_the_stack_with_no_layer": 0.204}, "r2SCAN": {"vacuum_step_hafnia_less_silica_eV": -1.646, "slab_gap_eV": 2.455, "highest_filled_state_shares": {"Si": 0.04, "O": 0.95, "Hf": 0.0, "Mo": 0.0, "Sc": 0.01}, "lowest_empty_state_shares": {"Si": 0.0, "O": 0.37, "Hf": 0.04, "Mo": 0.56, "Sc": 0.03}, "threshold_shift_V": 0.273, "largest_force_left_eV_per_angstrom": 0.052, "dopants": {"Mo": {"effective_coordination_number": 4.25, "oxygen_bond_angstrom": 1.795, "share_of_its_oxygens_on_Si": 0.11, "share_of_its_oxygens_on_Hf": 0.44}, "Sc": {"effective_coordination_number": 4.87, "oxygen_bond_angstrom": 2.087, "share_of_its_oxygens_on_Si": 0.38, "share_of_its_oxygens_on_Hf": 0.59}}, "Si_O_Si_bridges": 42, "oxygens_on_one_Si": 12, "O_O_bonds": 0}, "structure_from_the_learned_potentials": {"cell_angstrom": [10.5, 10.5, 29.0], "elements": "Si Si Si O Si O Si O O O O Si Si Si Si O O Si O Si Si O O Si O Si O O Si O O Si O Si O Si Si O Si Si Si O O O O O O O O Si O O O O Si O O O O O O O O O O O O O O O O O O Hf Hf O O O O O O O O O Hf O O O O O O O O Hf O O O Hf O Hf O O Hf O Hf Hf Hf O O O Hf O O Hf Hf O O Hf O O Hf Hf O O O Hf Hf O O Hf Hf O Hf O O O O Hf Hf O O Hf O O O Mo O O O O O O O O O O O Mo O Sc Sc Sc Sc Sc Sc O O", "tags": "10111100011101110101110110100110100001000111000001010100100100000101011121111211211122212221211122121122112222222211222211212111121121211212122111111111111111111111111", "positions_angstrom": [[2.982, 7.105, 11.123], [4.583, 10.281, 6.14], [5.58, 6.105, 11.029], [0.775, 0.316, 11.155], [9.456, 8.421, 12.224], [8.36, 3.687, 10.109], [7.96, 3.932, 8.526], [3.571, 0.845, 5.382], [2.392, 4.998, 7.645], [5.775, 2.572, 11.49], [6.109, 6.913, 9.72], [7.245, 6.488, 13.494], [2.43, 1.911, 5.899], [8.869, 1.738, 15.193], [4.658, 3.209, 10.508], [3.077, 0.59, 9.928], [4.439, 0.126, 7.743], [1.823, 4.306, 11.724], [9.932, 1.533, 7.399], [9.53, 4.663, 10.793], [9.655, 0.614, 11.22], [4.477, 7.062, 11.766], [4.771, 2.489, 8.921], [2.288, 10.267, 11.108], [5.068, 4.757, 10.324], [3.667, 1.329, 8.545], [3.213, 6.55, 9.628], [2.744, 3.464, 5.471], [8.448, 7.494, 6.697], [8.177, 7.539, 12.693], [2.959, 0.0, 12.638], [3.612, 7.319, 6.428], [2.13, 5.94, 11.875], [7.721, 10.218, 5.959], [0.664, 5.128, 5.779], [2.115, 6.365, 8.476], [6.062, 6.389, 8.166], [9.222, 1.969, 11.921], [2.249, 4.91, 6.02], [8.604, 1.15, 8.252], [9.87, 1.815, 5.795], [3.092, 3.399, 11.133], [9.93, 8.228, 10.658], [8.972, 6.003, 10.06], [9.361, 3.34, 5.458], [0.924, 1.578, 5.33], [7.606, 2.42, 8.068], [9.434, 7.773, 7.975], [8.337, 8.736, 5.657], [9.833, 7.215, 9.431], [4.711, 6.505, 7.306], [9.321, 0.28, 14.664], [7.852, 10.403, 7.572], [8.955, 9.95, 12.106], [9.651, 4.77, 6.201], [9.295, 4.494, 7.774], [0.729, 6.492, 9.186], [6.132, 10.405, 5.614], [3.072, 6.178, 5.371], [9.117, 4.635, 12.346], [4.128, 8.732, 5.841], [7.008, 7.414, 7.391], [8.808, 6.131, 5.867], [6.715, 4.896, 8.156], [2.352, 7.602, 7.437], [0.176, 8.129, 13.242], [8.712, 0.802, 5.216], [2.407, 8.63, 11.026], [2.51, 1.845, 7.527], [9.061, 0.679, 9.708], [6.572, 5.61, 12.242], [0.575, 4.22, 10.621], [8.541, 1.794, 23.711], [3.084, 7.056, 19.527], [8.364, 10.49, 19.676], [7.218, 5.386, 20.024], [4.061, 4.035, 17.923], [8.511, 3.544, 21.756], [4.514, 8.769, 20.079], [2.082, 0.501, 15.4], [0.856, 8.78, 23.784], [3.011, 8.298, 14.879], [5.665, 5.206, 16.431], [2.664, 2.965, 16.07], [4.666, 5.282, 22.241], [8.545, 8.786, 23.72], [8.508, 0.033, 21.765], [4.444, 5.28, 20.075], [5.785, 3.535, 21.944], [3.295, 1.786, 23.723], [8.514, 7.044, 21.755], [3.866, 1.818, 19.985], [0.541, 7.038, 21.955], [3.012, 3.67, 19.651], [8.311, 2.853, 14.189], [9.777, 5.293, 20.102], [3.297, 8.777, 23.711], [7.255, 7.035, 23.337], [4.544, 7.118, 17.967], [9.921, 5.29, 22.242], [1.728, 7.061, 17.963], [2.022, 8.794, 19.793], [7.25, 3.54, 23.337], [3.262, 7.016, 21.763], [0.548, 8.799, 18.364], [3.273, 10.432, 19.509], [9.921, 8.785, 22.254], [3.256, 0.039, 21.766], [3.256, 3.526, 21.757], [3.295, 5.273, 23.717], [9.922, 1.788, 22.249], [0.854, 1.788, 23.779], [0.852, 5.288, 23.775], [7.253, 0.037, 23.345], [5.845, 8.729, 18.397], [1.405, 3.245, 18.402], [0.533, 3.538, 21.958], [2.006, 0.033, 23.354], [6.106, 8.783, 23.768], [0.534, 0.035, 21.971], [8.391, 3.689, 19.535], [8.434, 6.996, 19.659], [6.1, 5.286, 23.766], [9.776, 8.774, 20.108], [8.542, 5.294, 23.708], [8.54, 6.026, 16.436], [5.83, 5.192, 18.535], [7.151, 6.805, 17.896], [6.694, 3.392, 18.552], [2.005, 7.029, 23.348], [8.753, 9.626, 16.158], [7.248, 8.634, 19.817], [4.664, 1.787, 22.247], [10.473, 5.626, 15.624], [6.102, 1.792, 23.77], [9.226, 1.838, 19.996], [9.718, 7.1, 18.055], [4.673, 8.781, 22.244], [1.275, 1.84, 16.959], [5.78, 0.036, 21.96], [9.394, 10.148, 17.996], [2.005, 3.534, 23.346], [5.787, 7.032, 21.946], [3.731, 5.157, 14.876], [5.322, 2.564, 15.644], [3.18, 10.051, 14.431], [4.742, 0.017, 14.945], [6.06, 7.196, 14.354], [1.219, 3.879, 13.158], [1.624, 0.336, 18.281], [4.396, 10.181, 17.859], [6.655, 0.395, 18.813], [7.837, 1.273, 16.352], [8.877, 7.766, 15.485], [0.385, 9.048, 16.344], [7.999, 5.474, 14.545], [6.732, 9.366, 16.66], [4.244, 3.874, 16.03], [10.23, 2.463, 15.818], [4.668, 6.856, 15.585], [7.628, 3.045, 12.205], [5.996, 0.833, 16.954], [0.501, 5.38, 18.387], [10.036, 4.197, 14.133], [0.488, 7.566, 15.069], [1.934, 5.374, 19.844], [9.106, 4.514, 17.763]]}, "structure_after_r2SCAN": {"cell_angstrom": [10.5, 10.5, 29.0], "elements": "Si Si Si O Si O Si O O O O Si Si Si Si O O Si O Si Si O O Si O Si O O Si O O Si O Si O Si Si O Si Si Si O O O O O O O O Si O O O O Si O O O O O O O O O O O O O O O O O O Hf Hf O O O O O O O O O Hf O O O O O O O O Hf O O O Hf O Hf O O Hf O Hf Hf Hf O O O Hf O O Hf Hf O O Hf O O Hf Hf O O O Hf Hf O O Hf Hf O Hf O O O O Hf Hf O O Hf O O O Mo O O O O O O O O O O O Mo O Sc Sc Sc Sc Sc Sc O O", "tags": "10111100011101110101110110100110100001000111000001010100100100000101011121111211211122212221211122121122112222222211222211212111121121211212122111111111111111111111111", "positions_angstrom": [[2.937, 7.166, 11.111], [4.583, 10.281, 6.14], [5.516, 6.144, 10.986], [0.756, 0.411, 11.148], [9.482, 8.493, 12.138], [8.354, 3.742, 10.103], [7.96, 3.932, 8.526], [3.571, 0.845, 5.382], [2.392, 4.998, 7.645], [5.732, 2.644, 11.482], [6.078, 6.951, 9.702], [7.229, 6.638, 13.338], [2.43, 1.911, 5.899], [8.755, 2.058, 15.074], [4.617, 3.248, 10.486], [3.052, 0.611, 9.897], [4.439, 0.126, 7.743], [1.79, 4.36, 11.705], [9.932, 1.533, 7.399], [9.535, 4.724, 10.754], [9.636, 0.711, 11.226], [4.431, 7.098, 11.752], [4.771, 2.489, 8.921], [2.25, 10.329, 11.073], [5.012, 4.797, 10.277], [3.667, 1.329, 8.545], [3.201, 6.607, 9.624], [2.744, 3.464, 5.471], [8.448, 7.494, 6.697], [8.178, 7.608, 12.485], [2.967, 0.16, 12.549], [3.612, 7.319, 6.428], [2.069, 6.0, 11.832], [7.721, 10.218, 5.959], [0.664, 5.128, 5.779], [2.115, 6.365, 8.476], [6.062, 6.389, 8.166], [9.176, 2.059, 11.916], [2.249, 4.91, 6.02], [8.604, 1.15, 8.252], [9.87, 1.815, 5.795], [3.061, 3.448, 11.132], [9.994, 8.313, 10.588], [8.966, 6.062, 10.032], [9.361, 3.34, 5.458], [0.924, 1.578, 5.33], [7.606, 2.42, 8.068], [9.434, 7.773, 7.975], [8.337, 8.736, 5.657], [9.856, 7.248, 9.416], [4.711, 6.505, 7.306], [9.199, 0.62, 14.502], [7.852, 10.403, 7.572], [8.971, 10.014, 12.084], [9.651, 4.77, 6.201], [9.295, 4.494, 7.774], [0.727, 6.482, 9.176], [6.132, 10.405, 5.614], [3.072, 6.178, 5.371], [9.117, 4.765, 12.289], [4.128, 8.732, 5.841], [7.008, 7.414, 7.391], [8.808, 6.131, 5.867], [6.715, 4.896, 8.156], [2.352, 7.602, 7.437], [0.182, 8.182, 13.169], [8.712, 0.802, 5.216], [2.376, 8.696, 11.031], [2.51, 1.845, 7.527], [9.045, 0.72, 9.716], [6.536, 5.665, 12.181], [0.563, 4.233, 10.584], [8.366, 2.207, 23.468], [2.938, 7.445, 19.259], [8.208, 10.882, 19.434], [7.065, 5.792, 19.812], [3.916, 4.466, 17.68], [8.336, 3.958, 21.514], [4.364, 9.168, 19.839], [2.01, 0.794, 15.245], [0.681, 9.193, 23.541], [3.035, 8.612, 14.801], [5.644, 5.533, 16.23], [2.664, 3.217, 15.872], [4.49, 5.695, 21.998], [8.369, 9.199, 23.477], [8.333, 0.446, 21.522], [4.279, 5.687, 19.839], [5.61, 3.949, 21.701], [3.12, 2.2, 23.48], [8.339, 7.457, 21.512], [3.705, 2.226, 19.737], [0.366, 7.452, 21.712], [2.859, 4.075, 19.404], [8.18, 3.158, 14.086], [9.625, 5.69, 19.864], [3.121, 9.19, 23.468], [7.08, 7.448, 23.094], [4.428, 7.498, 17.72], [9.746, 5.703, 21.999], [1.602, 7.465, 17.672], [1.888, 9.168, 19.562], [7.074, 3.953, 23.094], [3.087, 7.429, 21.52], [0.411, 9.191, 18.157], [3.134, 10.829, 19.276], [9.746, 9.198, 22.011], [3.08, 0.452, 21.523], [3.081, 3.94, 21.514], [3.119, 5.686, 23.474], [9.746, 2.201, 22.006], [0.679, 2.201, 23.536], [0.676, 5.701, 23.532], [7.077, 0.45, 23.102], [5.708, 9.132, 18.178], [1.289, 3.627, 18.138], [0.358, 3.951, 21.715], [1.831, 0.447, 23.111], [5.93, 9.196, 23.526], [0.359, 0.448, 21.728], [8.232, 4.076, 19.327], [8.298, 7.388, 19.434], [5.925, 5.7, 23.523], [9.629, 9.172, 19.884], [8.366, 5.707, 23.465], [8.384, 6.364, 16.273], [5.699, 5.577, 18.331], [7.025, 7.188, 17.688], [6.514, 3.758, 18.394], [1.829, 7.443, 23.105], [8.634, 9.92, 15.94], [7.111, 9.031, 19.587], [4.489, 2.2, 22.004], [10.42, 5.906, 15.628], [5.927, 2.206, 23.527], [9.077, 2.228, 19.766], [9.59, 7.48, 17.839], [4.497, 9.194, 22.001], [1.197, 2.185, 16.738], [5.605, 0.45, 21.717], [9.24, 10.483, 17.775], [1.83, 3.947, 23.103], [5.612, 7.445, 21.703], [3.662, 5.518, 14.701], [5.311, 2.944, 15.442], [3.177, 10.358, 14.347], [4.733, 0.393, 14.817], [6.086, 7.431, 14.172], [1.176, 3.983, 13.149], [1.475, 0.717, 18.094], [4.245, 10.583, 17.622], [6.487, 0.767, 18.594], [7.751, 1.621, 16.247], [8.814, 8.057, 15.292], [0.27, 9.433, 16.14], [8.006, 5.695, 14.418], [6.602, 9.708, 16.438], [4.182, 4.215, 15.819], [10.134, 2.797, 15.647], [4.659, 7.181, 15.403], [7.582, 3.174, 12.131], [5.87, 1.209, 16.714], [0.361, 5.751, 18.08], [9.991, 4.455, 14.088], [0.464, 7.817, 15.054], [1.777, 5.778, 19.561], [8.94, 4.856, 17.567]]}, "run_times": ["melt and quench of 2 cells with the learned potential PET-MAD, 64 runs (167 atoms): 2,486 to 5,265 s each on 4 vCPUs (AMD EPYC, Intel Xeon).", "r²SCAN relaxation, 127 runs (167 atoms): 100 to 968 s each on 16 vCPUs (AMD EPYC, Intel Xeon).", "HSE06 single point, 4 runs (167 atoms): 435 to 449 s each on 16 vCPUs (AMD EPYC)."]}